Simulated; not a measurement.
{"formula": "La3Te2S", "space_group": "P-3m1", "property": "plasma frequency and Fermi velocity", "method": {"name": "r²SCAN+rVV10", "program": "The DFT code and BoltzTraP2 26.3.1", "known_error": "In our tests on 28 metals, its plasma frequencies missed the measured ones by 13% in the median and were mostly too high, most of all in the magnets Fe and FeSn, at 1.7 and 2.6 times the measured."}, "notes": ["BoltzTraP2 interpolated the bands from 846 irreducible k-points. The sums over the Fermi surface are at 300 K, without spin–orbit coupling. The plasma frequency is Drude's, unscreened. All electrons are taken to have one mean free path λ, which isn't calculated. Correlations that make electrons heavier are left out."], "structure": {"cell": {"a": 4.377, "c": 11.103}, "sites": [["La", "1a", 0, 0, 0], ["La", "2d", "1/3", "2/3", 0.3611], ["Te", "2d", "1/3", "2/3", 0.821], ["S", "1b", 0, 0, 0.5]], "relaxed_in": "r²SCAN+rVV10", "starting_structure": "a calculated one from the Open Quantum Materials Database"}, "values": {"plasma_frequency_eV": 3.67, "rms_fermi_velocity_1e5_m_per_s": 4.91, "resistivity_times_mean_free_path_1e-16_ohm_m2": 19.0, "lowest_plasma_frequency_eV": 3.51, "highest_plasma_frequency_eV": 3.96, "resistivity_times_mean_free_path_along_best_axis_1e-16_ohm_m2": 16.3, "resistivity_times_mean_free_path_along_worst_axis_1e-16_ohm_m2": 20.7}, "ground_state": {"method": "r²SCAN+rVV10", "program": "dft", "energy_above_hull_meV_per_atom": 22, "magnetic_order": "none"}, "notes_on_the_results": {"notes": ["The plasma frequency is 3.51 eV in the ab plane and 3.96 along c, with a root mean square of 3.67. On their own k-mesh, these sums have 0.66 states per eV and atom at the Fermi level.", "The resistivity times λ is 20.7 × 10⁻¹⁶ Ω m² in the ab plane and 16.3 along c, with a harmonic mean of 19.0."]}, "run_times": {"this_property": ["r²SCAN+rVV10 single point with band energies (6 atoms, 243 k-points, bands at 60 k-points): 18 s on 4 vCPUs (AMD EPYC).", "r²SCAN+rVV10 single point with band energies, 6 runs (6 atoms, 243 k-points): from 6 s (bands at 119 k-points) to 19 s (bands at 320 k-points) on 16 vCPUs (AMD EPYC), summing to 80 s.", "BoltzTraP2, band interpolation and Boltzmann transport, 4 runs (6 atoms): from 4 s (4 bands, 60 irreducible k-points) to 6 s (5 bands, 846 irreducible k-points) on 4 vCPUs (AMD EPYC), summing to 19 s.", "Together these used 24 vCPU-minutes."]}}